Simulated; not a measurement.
{"formula": "La2RhIr3", "space_group": "R-3m", "property": "electric field gradients and quadrupole couplings", "method": {"name": "r²SCAN", "program": "dft", "known_error": "These runs use's own PAW data, which differ from the ground state's."}, "notes": ["The gradients are for atoms at rest. Vzz is the tensor's principal value of largest size. A coupling is the size of eQVzz/h, for the isotope's tabulated quadrupole moment Q (Stone, IAEA, INDC(NDS)-0833, 2021).", "Spin–orbit coupling is left out, which can move the gradients at and beside Ir. In our tests it moved some heavy elements' by next to nothing, and Bi's in Bi₂Se₃ by over half."], "caution": "Some of these results are doubtful; see the notes after them.", "values": {"sites": {"La": {"Vzz_1e21_V_per_m2": -1.73, "asymmetry": 0.0, "isotope": "139La", "quadrupole_coupling_size_MHz": 8.59, "highest_NQR_line_MHz": 1.84}, "Rh": {"Vzz_1e21_V_per_m2": -9.34, "asymmetry": 0.0}, "Ir": {"Vzz_1e21_V_per_m2": -25.1, "asymmetry": 0.13, "Vzz_axis": "at 33° to its shortest bond (to Ir)", "isotope": "191Ir", "quadrupole_coupling_size_MHz": 495, "highest_NQR_line_MHz": 248}}}, "structure": {"cell": {"a": 5.429, "c": 13.36}, "sites": [["La", "6c", 0, 0, 0.3755], ["Rh", "3a", 0, 0, 0], ["Ir", "9d", 0.5, 0, 0.5]], "relaxed_in": "r²SCAN", "starting_structure": "a calculated one from the Alexandria database"}, "ground_state": {"method": "r²SCAN", "program": "dft", "energy_above_hull_meV_per_atom": 0, "magnetic_order": "none"}, "notes_on_the_results": {"notes": ["Among the atoms of Ir, Vzz lies along 3 different directions.", "By Löwdin's projections in the DFT code, Ir's d orbitals hold 7.98 electrons, and dxy + dx²−y² − (dxz + dyz)/2 − dz² is +0.25, with z along the axis of Vzz. These counts move charge from anions to cations, so they compare only between sites with like neighbours, and to about 0.03 electron. A positive imbalance makes Vzz more positive, but uneven p orbitals, which aren't counted, often outweigh it.", "The gradient at Ir is less sure than the known error says.", "At La and Rh, a coarser mesh of k-points may change the gradient by up to a quarter, or by 0.04 × 10²¹ V/m² where it is small.", "The remaining notes are on the crystal's structure and ground state.", "Spin–orbit coupling takes the ground state's density of states at the Fermi level from 0.36 to 0.49 per eV per atom."]}, "run_times": {"this_property": ["r²SCAN single point with electric field gradients (6 atoms, 15×15×15 k-mesh): 1.8 min on 4 vCPUs (Intel Xeon).", "r²SCAN single point with electric field gradients on a coarser k-mesh as a check (6 atoms, 12×12×12 k-mesh): 75 s on 4 vCPUs (Intel Xeon).", "r²SCAN single point (6 atoms, 9×9×9 k-mesh): 16 s on 4 vCPUs (AMD EPYC).", "Together these used 13 vCPU-minutes."]}}